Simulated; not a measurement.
{"formula": "NaTaSiO5", "space_group": "C2/c", "property": "Bader charges", "method": {"name": "r²SCAN, with Bader's analysis of the density", "program": "our DFT code", "known_error": "In our tests on over 100 crystals, our DFT code's and VASP's mean charges of an element differed by 0.01 e in the median, and by about 0.3 e at most, in perchlorates, where our DFT code's match a calculation with all the electrons."}, "notes": ["Sites are numbered by element in the order of the structure's list, and are given only where an element's atoms differ by 0.05 e or more.", "A Bader charge is not an oxidation state: in a salt it's usually smaller, and in an alloy it also counts how the atoms share the space.", "Our own script averages the atoms' charges, and gives any maximum of the density on a bond between two like atoms of a non-metal or metalloid to those atoms.", "The values leave out spin–orbit coupling.", "The remaining notes are on the crystal's structure and ground state.", "In a wide-gap oxide of Ti, V, Nb, Ta, Mo or W, the gap in r²SCAN is typically 0 to 15% below the measured edge of absorption, by our tests."], "values": {"mean_charges_e": {"Na": 0.9, "Ta": 3.12, "Si": 3.32, "O": -1.47}, "charges_of_unlike_sites_e": {"O1": -1.26, "O2": -1.52, "O3": -1.52}, "mean_basin_volumes_Å3": {"Na": 8.6, "Ta": 8.8, "Si": 2.8, "O": 15.5}}, "structure": {"cell": {"a": 6.796, "b": 8.653, "c": 7.348, "beta": 115.52}, "sites": [["Na", "4e", 0, 0.3303, 0.25], ["Ta", "4a", 0, 0, 0], ["Si", "4e", 0, 0.6795, 0.25], ["O", "4e", 0, 0.0715, 0.25], ["O", "8f", 0.0891, 0.2114, 0.6197], ["O", "8f", 0.1908, 0.4356, 0.8994]], "relaxed_in": "r²SCAN", "starting_structure": "a calculated one from the Open Quantum Materials Database"}, "ground_state": {"method": "r²SCAN", "program": "our DFT code", "energy_above_hull_meV_per_atom": 0, "magnetic_order": "none"}, "run_times": {"this_property": ["Our DFT code, r²SCAN single point with Bader charges (16 atoms, 245 k-points): 6 s on 16 vCPUs (AMD EPYC)."]}}